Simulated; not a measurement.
{"formula": "NdOF", "space_group": "Pnma", "property": "band gap under pressure", "method": {"name": "r²SCAN, from cells of slightly less and more volume with the shape and atoms relaxed, at 0 K", "program": "our DFT code", "known_error": "In our tests of r²SCAN on nine mostly stiff crystals without moments, the gap's dE/d ln V was on average 1.0 eV from the measured one and its dE/dP 7 meV per GPa, though a soft crystal's error per GPa can be many times that; none of those tests used our PAW files with 4f in the core."}, "notes": ["With 4f held in the core, the band edges are those of the other electrons, and the real crystal may have a 4f level between them.", "The remaining notes are on the crystal's structure and ground state.", "Nd is calculated as trivalent, with its 4f electrons held in the core, so their moment and levels are left out. Its PAW file is pslibrary's, regenerated with an added f projector that was set by agreement with VASP.", "The gap in r²SCAN is usually too narrow, but the 4f levels that are left out, above all Pr's and Tb's, can really lie inside a wide gap, and make the real one narrower still."], "structure": {"cell": {"a": 6.26, "b": 3.821, "c": 6.973}, "sites": [["Nd", "4c", 0.2237, 0.25, 0.1005], ["O", "4c", 0.3498, 0.25, 0.4196], ["F", "4c", 0.4783, 0.25, 0.8363]], "relaxed_in": "r²SCAN", "starting_structure": "a calculated one from the Open Quantum Materials Database"}, "values": {"gap_slope_with_pressure_meV_per_GPa": 10.5, "gap_slope_with_log_volume_eV": -1.32, "least_direct_gap_slope_with_log_volume_eV": -2.53, "hydrostatic_bulk_modulus_GPa": 126}, "ground_state": {"method": "r²SCAN", "program": "our DFT code", "energy_above_hull_meV_per_atom": 31, "band_gap_eV": 5.47, "magnetic_order_without_4f_moments": "none"}, "notes_on_the_results": {"notes": ["With 2% less and more volume (steps of 0.02 in ln V), and the shape and atoms relaxed, the pressure changes by +2.65 and −2.40 GPa, which is a bulk modulus of 126 GPa. Each 1% of volume changes a by 0.52%, b by 0.35% and c by 0.13%.", "The r²SCAN gap changes by +27 meV when squeezed and by −26 meV when stretched, so dE/d ln V is −1.32 eV and dE/dP is 10.5 meV per GPa.", "The least direct gap changes by +52 meV when squeezed and by −49 meV when stretched, so its dE/d ln V is −2.53 eV and its dE/dP is 20.0 meV per GPa.", "The remaining notes are on the crystal's structure and ground state.", "The crystal lies 31 meV per atom above another structure of this formula, a measured one (COD 1531113) in space group R-3m."]}, "run_times": {"this_property": ["Our DFT code, r²SCAN relaxation in a fixed cell, 8 runs (12 atoms, 224 k-points): from 7 s (1 step) to 14 s (4 steps) on 16 vCPUs (AMD EPYC), summing to 80 s.", "Our DFT code, r²SCAN single point with band energies, 3 runs (12 atoms): from 6 s (60 k-points, bands at 62 k-points) to 6 s (54 k-points, bands at 63 k-points) on 4 vCPUs (AMD EPYC), summing to 18 s.", "Together these used 23 vCPU-minutes."]}}